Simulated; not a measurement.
{"formula": "SrGdCuTeSe2", "space_group": "Cmcm", "property": "orbital make-up of the electronic states", "method": {"name": "r²SCAN+rVV10, with Löwdin's projections of the states", "program": "our DFT code", "known_error": "In our tests on 61 crystals, our DFT code and VASP agreed within 0.05 eV on a centre and 1 point on a share nine times in ten, but another choice of orbitals often changes a share by 10 to 60% of itself, and typically moves a centre by 0.1 eV, or by 0.3 for an early metal's d and 0.7 for a metal's p."}, "notes": ["Our DFT code projects the states on free atoms' orbitals, made orthogonal by Löwdin's method, and our own script averages over energy, so counts and shares are approximate.", "A shell's centre is the mean energy of the middle 80% of its filled states, over all its element's atoms, and its marks are the means around their 10% and 90% points. Its count includes its share of the bonds, so a formally empty shell has one too.", "r²SCAN puts Gd's filled 4f states about 3 eV too high, and its empty ones too low.", "Energies are from the valence-band top, and states are counted down to −12 eV, or −17 for Gd 5d, Te 5s, Te 5p and Se 4p. A shell may have gaps between its marks, so its centre is a mean and needn't be a level. Weight in a distant band can pull a mark far out, and the centre too.", "The shares of the highest filled and the lowest empty state are means over any states that are degenerate with them. Those within 0.3 eV can differ, since a flatter band nearby can outweigh that state.", "The rest of the states lies in shells that aren't named, such as most elements' outer s, or in no orbital, as between the atoms. Most metals' empty p shells aren't projected on, so their neighbours' counts and shares take in part of that weight.", "The empty d shell of Sr is projected on for the shares, and not for the counts.", "The d shells of Sr and Gd are wide enough to take in part of the neighbours' states, so their weight in the filled states can be too high.", "These states are calculated without spin–orbit coupling, which would split Gd 4f, Se 4p and Te 5p.", "The remaining notes are on the crystal's structure and ground state.", "Without spin–orbit coupling, a narrow gap in r²SCAN+rVV10 of a compound of Sb, Te, Hg or Tl can be too wide as well as too narrow.", "r²SCAN+rVV10 can choose the wrong magnetic order, or give one to a crystal that really has none."], "caution": "The crystal's structure or ground state is in some doubt; see the notes after the results.", "structure": {"cell": {"a": 4.147, "b": 13.925, "c": 11.19}, "sites": [["Sr", "4c", 0, 0.2256, 0.25], ["Gd", "4a", 0, 0, 0], ["Cu", "4c", 0, 0.5259, 0.25], ["Te", "4c", 0, 0.9099, 0.25], ["Se", "8f", 0, 0.3683, 0.5745]], "relaxed_in": "r²SCAN+rVV10", "starting_structure": "a calculated one from the Open Quantum Materials Database"}, "values": {"filled_shells": {"Gd 5d": {"electrons_per_atom": 1.9, "centre_eV": null, "lower_mark_eV": null, "upper_mark_eV": -1.2}, "Gd 4f": {"electrons_per_atom": 7.1, "centre_eV": -5.27, "lower_mark_eV": -5.3, "upper_mark_eV": -5.2}, "Cu 3d": {"electrons_per_atom": 9.8, "centre_eV": -2.16, "lower_mark_eV": -3.3, "upper_mark_eV": -0.9}, "Te 5s": {"electrons_per_atom": 1.7, "centre_eV": -11.17, "lower_mark_eV": -11.4, "upper_mark_eV": -9.4}, "Te 5p": {"electrons_per_atom": 4.9, "centre_eV": -2.7, "lower_mark_eV": -4.4, "upper_mark_eV": -0.7}, "Se 4p": {"electrons_per_atom": 4.9, "centre_eV": -2.8, "lower_mark_eV": -4.2, "upper_mark_eV": -1.1}}, "shares_within_0.3_eV_of_the_valence_band_top_percent": {"Te 5p": 40, "Cu 3d": 29, "Se 4p": 21, "Sr 4d": 3, "Gd 4f": 3, "Gd 5d": 2, "the rest": 2}, "shares_within_0.3_eV_of_the_conduction_band_bottom_percent": {"Gd 5d": 54, "Sr 4d": 25, "Gd 4f": 8, "Se 4p": 4, "Cu 3d": 3, "Te 5p": 1, "the rest": 6}, "shares_of_the_highest_filled_state_percent": {"Te 5p": 47, "Cu 3d": 25, "Se 4p": 20, "Gd 4f": 4, "Sr 4d": 3, "the rest": 1}, "shares_of_the_lowest_empty_state_percent": {"Gd 5d": 57, "Sr 4d": 28, "Cu 3d": 5, "Se 4p": 3, "Te 5p": 1, "the rest": 6}}, "ground_state": {"method": "r²SCAN+rVV10", "program": "our DFT code", "energy_above_hull_meV_per_atom": 23, "magnetic_order": "antiferromagnetic", "kind_of_order_is_decided_in_this_method": false}, "notes_on_the_results": {"notes": ["Part of Gd 5d lies far down, among the s bands, which pull its lower mark down to −11.0 eV, and can pull its centre too, which comes out at −3.52 eV, so neither is given as a value.", "The remaining notes are on the crystal's structure and ground state.", "The magnetic order is undecided, since the lowest states are too close to rank with confidence.", "The gap depends on the order: in r²SCAN+rVV10 and on the same k-points, another state, with a net moment of 7.0 μB per formula unit, has a gap that is 0.26 eV narrower."]}, "run_times": {"this_property": ["Our DFT code, r²SCAN+rVV10 single point with density of states, 2 runs (24 atoms, 48 k-points, 280-point k-mesh for the density of states, spin-polarised): 6.0 to 8.7 min each on 16 vCPUs (Intel Xeon).", "Of these, the runs added for the analysis of the shells (methods run: r²SCAN+rVV10) used 97 vCPU-minutes.", "Of these, the runs added for the analysis of the band edges (methods run: r²SCAN+rVV10) used 2.3 vCPU-hours.", "A calculation may also rest on runs that weren't added for it."]}}